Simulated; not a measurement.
{"formula": "Sr2Ir4InGe3", "space_group": "P-4m2", "property": "optical response and colour of a metal", "method": {"name": "r²SCAN", "program": "dft", "known_error": "In our tests on 21 metals, its reflectance near 633 nm missed the measured one by 4 percentage points in the median, but by 19 to 28 in copper, TiN and AuAl₂, and in an earlier test by 38 in VN."}, "notes": ["The spectrum is that of independent particles, without local fields or spin–orbit coupling. The free electrons' damping isn't calculated, but taken as 0.1 eV. The transitions between bands are smeared by 0.1 eV, and their lifetimes, which would smooth peaks and dips, are left out.", "A reflectance is a flat surface's at normal incidence, and the colour is that of its mirror reflection in daylight. They and ε are means over polarisations. The film is free-standing and has that mean ε, and the sunlight is AM1.5G. The sphere is far smaller than the wavelength, and a value for a range is a mean over photon energy.", "The lowest plasmon is taken as the first energy at which ε₁ rises through zero with an ε₂ under 2, or under 5 if that zero is sharp. The strongest peak of energy loss can lie far higher. Over 8 eV ε₁ often grazes zero, so the plasmon can be many eV wide, and another zero could have counted. Its energy hasn't been tested against measurement."], "structure": {"cell": {"a": 4.298, "c": 10.553}, "sites": [["Sr", "2g", 0, 0.5, 0.2438], ["Ir", "1a", 0, 0, 0], ["Ir", "1b", 0.5, 0.5, 0], ["Ir", "2g", 0, 0.5, 0.6423], ["In", "1c", 0.5, 0.5, 0.5], ["Ge", "1d", 0, 0, 0.5], ["Ge", "2g", 0, 0.5, 0.8784]], "relaxed_in": "r²SCAN", "starting_structure": "a calculated one from the Alexandria database"}, "values": {"unscreened_plasma_energy_of_free_electrons_eV": 3.62, "least_unscreened_plasma_energy_over_polarisations_eV": 2.73, "polarisation_of_plasmon_and_onset": "across c", "lowest_plasmon_eV": 13.87, "interband_onset_eV": null, "reflectance_percent": {"450 nm": 52, "550 nm": 53, "633 nm": 57, "650 nm": 57}, "permittivity_at_633_nm": {"ε1": -2.1, "ε2": 18}, "interband_ε2": {"0.5 eV": 60, "0.75 eV": 43, "1 eV": 32, "1.25 eV": 26, "1.5 eV": 25, "2 eV": 18, "3 eV": 8.8, "5 eV": 5.8}, "plasmonic_quality_−ε1/ε2_at_633_nm": 0.11, "colour_CIELAB": {"L*": 78, "a*": 1, "b*": 2, "C*": 2}, "sunlight_absorbed_by_an_opaque_piece_percent": 43, "daylight_through_a_10_nm_film_percent": 26, "width_of_hyperbolic_range_eV": 0.0, "absorption_of_a_small_sphere_in_water_um2_per_um3": {"400 to 700 nm": 20, "700 to 1350 nm": 5.3}, "mean_interband_ε2_from_800_to_2500_nm": 35}, "ground_state": {"method": "r²SCAN", "program": "dft", "energy_above_hull_meV_per_atom": 52, "magnetic_order": "none"}, "notes_on_the_results": {"notes": ["The free electrons' plasma energy is 3.62 eV (4.0 across c and 2.7 along c). The plasmon is given for light polarised across c, where the crystal conducts best. That polarisation's ε₁ first rises through zero at 0.91 eV, but with an ε₂ of 23 that is too damped to count as a plasmon. The lowest zero that is sharp, or has little loss, is the plasmon at 13.87 eV. By axis, the lowest plasmons are: none under 8 eV (a zero at 0.91 eV is too damped) across c and 4.12 eV (a zero at 0.22 eV is too damped) along c.", "Up to 8 eV, the mean ε₂ of the transitions between bands has a local peak of 61 at 0.5 eV. For light polarised across c, the ε₂ of the transitions between bands is already over 1 at 0.3 eV, the lowest energy that is looked at, so no onset is given. A clear window, in which it stays under 1 just above the plasmon, is looked for only where the plasmon lies under 5 eV.", "At 633 nm, by axis, ε is 1.3 + 21i across c and −8.9 + 13i along c. Depending on the polarisation, it reflects 54% across c and 64% along c, a contrast of 10 points.", "The absorption of a small sphere of it in water has no strong, clear peak between 0.5 and 5 eV, but rises to 58 μm² per μm³ by 5 eV. The sphere's plasmon needs ε₁ near −3.5 and a small ε₂.", "From 0.91 eV to 2.19 eV, ε₁ is negative for one polarisation and positive for another, and that is the widest of several such stretches. But to count as hyperbolic it has to be larger in size than ε₂ in both, and no such range is 0.05 eV wide. Within that stretch it comes nearest at 1.44 eV, where ε is 6.0 + 22i across c and −11 + 32i along c."]}, "run_times": {"this_property": ["r²SCAN single point with independent-particle optics (10 atoms, 294 k-points, 147-point k-mesh for the optics, 163 bands, k·p interpolation between the k-points): 2.1 min on 4 vCPUs (AMD EPYC)."]}}